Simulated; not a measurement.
{"title": "On fluorinated wurtzite ZnO(10-10), with 11.9 F per nm², SiCl₄ hands one Cl to one Zn atom, and leaves with one of the surface's halogen atoms", "sort": "barrier of a ligand exchange", "process": "A model of a step in thermal atomic layer etching. Materials and reagents are varied systematically, so this pair needn't be a known or workable etch.", "equation": "F* + SiCl₄ → Cl* + SiFCl₃", "notation": "A star marks what is bound to the surface. Each gas is the one written molecule, though some would condense or form dimers, as those of Al and Ga do strongly.", "surface": "fluorinated wurtzite ZnO(10-10), with 11.9 F per nm². The reacting atom is one of the top Zn atoms, chosen for its bonds to F. It starts with 4 F and 1 O as neighbours, of which no F is terminal. Only paths that hand the ligand to that atom were searched.", "series": [{"series": "On fluorides and fluorinated surfaces, SiCl₄ hands one Cl to a metal atom, and leaves with one of the surface's halogen atoms", "what_changes": "the surface", "here": "fluorinated wurtzite ZnO(10-10), with 11.9 F per nm²"}, {"series": "On fluorinated wurtzite ZnO(10-10), with 11.9 F per nm², a reagent hands one Cl to one Zn atom, and leaves with one of the surface's halogen atoms", "what_changes": "the reagent", "here": "SiCl₄"}, {"series": "On fluorinated wurtzite ZnO(10-10), with 11.9 F per nm², MCl₄ hands one Cl to one Zn atom, and leaves with one of the surface's halogen atoms", "what_changes": "the central atom M", "here": "Si"}, {"series": "On fluorinated wurtzite ZnO(10-10), with 11.9 F per nm², a compound of Si hands one Cl to one Zn atom, and leaves with one of the surface's halogen atoms", "what_changes": "the ligands that stay", "here": "SiCl₄"}, {"series": "On fluorinated wurtzite ZnO(10-10), with 11.9 F per nm², SiCl₄ hands one Cl after another to one Zn atom", "what_changes": "the number that the atom has already", "here": 0}, {"series": "On fluorinated wurtzite ZnO(10-10), with 11.9 F per nm², SiL₄ hands one L to one Zn atom, and leaves with one of the surface's halogen atoms", "what_changes": "the ligand L", "here": "Cl"}], "method": {"slab": "The slab was cut from the bulk crystal, with 4 bilayers, of which the lowest 2 are held. Some of the top layer's O were each exchanged for two F, at places that were sought with the learned potential PET-MAD and ranked in r²SCAN+rVV10. That layer is an oxyfluoride, with about a quarter of the F below the surface. Its back has the same ending, which is held too. For this record DFT relaxed all but the 72 held atoms of the slab's 144 (Zn₆₄O₄₈F₃₂), in a periodic cell of 12.23 by 12.23 Å at 116° (1.34 nm²) that is 30 Å high.", "dft": "Plane-wave PAW DFT, with a cutoff of 570 eV (around which the plane waves fade out), the Γ point alone, Gaussian smearing of 0.02 eV and a dipole correction. Each gas is one molecule in a box, at the same cutoff. Structures were converged on r²SCAN+rVV10's own forces, to 0.03 eV/Å unless a doubt says otherwise, by our optimiser, in which a learned potential only chooses the next point. Each energy is then a single point with a search for lower electronic states, magnetic ones included. The values in HSE06-D3(BJ), rev-vdW-DF2, RPBE and ωB97M-V are such single points on r²SCAN+rVV10's structures, and not those methods' own minima or saddles. RPBE has no dispersion term, so can put a state that dispersion binds, as it does a large adsorbed molecule, far too high.", "search": "Paths were searched with the potential PET-MAD (PET-MAD-S 1.6, learned from r²SCAN without spin), with D3(BJ) added. From 64 choices of reacting atoms it relaxed 213 poses with the bonds half made, tried to climb from 40 of them to saddles, and drove the bonds from 20 other starts, and found 25 paths, repeats included. The choices were of these sorts: Si goes to a bridging F of the same Zn atom; Si goes to a bridging F that isn't bonded to that Zn atom. 5 of the lowest paths were then tried in DFT. The record gives one that runs downhill from the gas if there is one, and otherwise the lowest, preferring those without side reactions. Each saddle has a negative curvature in DFT, and was followed down on both sides. A lower path, or another reaction altogether, may exist. Any barrier between the gas and the path's start wasn't searched for in DFT. Where a path's products lie above its saddle, it was ranked mostly by their energy in the potential. The potential also searched for deeper bound states, from about 30 starts in which the ligand had already passed. In r²SCAN+rVV10, none had a rise to the products over 0.1 eV above the path's largest.", "zero_point_terms": "They are harmonic, from the vibrations of 12 atoms at and around the reacting bonds, with all the others held.", "warnings": "The optimiser's points go through the program's interface for dynamics, which can warn of a trajectory's energy whenever the search jumps to an unrelated structure. A real change of electronic state at a given structure shows against its single point, and is then listed as a doubt."}, "known_errors": ["This sort missed our check against the temperatures at which chlorosilanes begin to exchange Cl for F on fluoride powders, which tests only an order. Over 14 cases, the path's highest point over the free reagent in r²SCAN+rVV10 put 16 of 22 like pairs (73%) in the measured order, where the mark was 75% and chance gives 50%. No other reagent or sort of surface was tested. Si(CH₃)₄, which doesn't react, lay above SiCl₄ on 5 of the 5 fluorides that have both values, where the mark was 5 of 6. No single step's measured barrier was found.", "A search with twice the effort and another seed led DFT to a highest saddle or a product over 0.1 eV lower in 8 of 28 repeated cases (by up to 1.19 eV), and to another sort of outcome in 3. On bare oxides alone, it found a lower one in 4 of 7. A finer k-mesh changed 14 cases' energies by 0.003 eV on average (0.4% of their mean size), and by at most 0.01.", "Molecules and crystals passed our check of the changes between like cases, against measured or tabulated enthalpies, which include the vibrations that these energies lack. r²SCAN+rVV10's mean errors, with their shares of the enthalpies' mean size, were 0.17 eV (5%) for 19 sublimations of halides, 0.10 eV (9%) for 13 gaseous dimers and adducts, 0.31 eV (33%) for 9 gas reactions that each exchange two to four F for Cl (half of it from InF₃ alone) and 0.33 eV (35%) for 4 reactions that form gaseous acetylacetonates. In the first two groups its values mostly lie above the enthalpies. On r²SCAN+rVV10's structures the four shares were 4, 8, 50 and 52% in HSE06-D3(BJ); 11, 10, 39 and 46% in rev-vdW-DF2; 43, 42, 41 and 53% in RPBE; 4, 5, 35 and 24% in ωB97M-V.", "Energies are electronic ones, extrapolated to no smearing, with no zero-point, thermal or entropy terms and no spin–orbit coupling. They hold for this slab and coverage, and the slab's size wasn't varied for this case."], "reacting_bonds": {"site_and_mechanism": "Si goes to a bridging F of the same Zn atom", "bonds_to_form": ["Cl147–Zn131", "Si145–F144"], "bonds_to_break": ["Si145–Cl147"], "bonds_free_to_break_or_stay": ["F144–Zn131"]}, "outcome": "One saddle was found on the path.", "values": [{"quantity": "barrier", "definition": "The energy of the saddle less that of the path's start.", "eV": {"r²SCAN+rVV10": 0.56, "HSE06-D3(BJ)": 0.61, "rev-vdW-DF2": 0.6, "RPBE": 0.84, "ωB97M-V": 0.6}, "agreement": "The slab's 4 methods with dispersion span 0.05 eV, or 9% of r²SCAN+rVV10's value.", "zero_point_term_to_add_eV": {"r²SCAN+rVV10": 0.0}}, {"quantity": "saddle's energy from the gas", "definition": "The energy of the saddle less that of the reactants apart. It's negative where the saddle lies below the gas's level.", "eV": {"r²SCAN+rVV10": 0.02, "HSE06-D3(BJ)": 0.05, "rev-vdW-DF2": 0.23, "RPBE": 1.24, "ωB97M-V": 0.06}, "agreement": "The slab's 4 methods with dispersion agree on the sign, and span 0.21 eV.", "zero_point_term_to_add_eV": {"r²SCAN+rVV10": 0.01}}, {"quantity": "reverse barrier", "definition": "The energy of the saddle less that of the path's end.", "eV": {"r²SCAN+rVV10": 1.56, "HSE06-D3(BJ)": 1.6, "rev-vdW-DF2": 1.53, "RPBE": 1.73, "ωB97M-V": 1.56}, "agreement": "The slab's 4 methods with dispersion span 0.07 eV, or 4% of r²SCAN+rVV10's value.", "zero_point_term_to_add_eV": {"r²SCAN+rVV10": -0.01}}, {"quantity": "largest rise", "definition": "Each method's own largest rise from one state to a later one, between the reactants and the products, among the states that it calculated. In r²SCAN+rVV10 it's from the path's start to the saddle.", "eV": {"r²SCAN+rVV10": 0.56, "HSE06-D3(BJ)": 0.61, "rev-vdW-DF2": 0.6, "RPBE": 1.24, "ωB97M-V": 0.6}, "agreement": "The slab's 4 methods with dispersion span 0.05 eV, or 9% of r²SCAN+rVV10's value.", "zero_point_term_to_add_eV": {"r²SCAN+rVV10": 0.0}}, {"quantity": "adsorption energy", "definition": "The energy of the path's start less that of the reactants apart. It's negative where the gas binds, before it reacts. Only places near the reacting sites were searched.", "eV": {"r²SCAN+rVV10": -0.54, "HSE06-D3(BJ)": -0.56, "rev-vdW-DF2": -0.38, "RPBE": 0.41, "ωB97M-V": -0.53}, "agreement": "The slab's 4 methods with dispersion agree on the sign, and span 0.18 eV, or 33% of r²SCAN+rVV10's value. RPBE, without dispersion, has the opposite sign to r²SCAN+rVV10.", "zero_point_term_to_add_eV": {"r²SCAN+rVV10": 0.01}}, {"quantity": "reaction energy", "definition": "The energy of the products apart less that of the reactants apart. It's negative where the step releases energy. The surface after was relaxed from this path's end, and may not be in its lowest form.", "eV": {"r²SCAN+rVV10": -1.08, "HSE06-D3(BJ)": -1.08, "rev-vdW-DF2": -1.0, "RPBE": -0.88, "ωB97M-V": -1.05}, "agreement": "The slab's 4 methods with dispersion agree on the sign, and span 0.08 eV, or 7% of r²SCAN+rVV10's value. RPBE, without dispersion, has the same sign as r²SCAN+rVV10.", "zero_point_term_to_add_eV": {"r²SCAN+rVV10": 0.01}}, {"quantity": "reaction energy before anything leaves", "definition": "The energy of the path's end less that of the reactants apart.", "eV": {"r²SCAN+rVV10": -1.54, "HSE06-D3(BJ)": -1.55, "rev-vdW-DF2": -1.3, "RPBE": -0.49, "ωB97M-V": -1.5}, "agreement": "The slab's 4 methods with dispersion agree on the sign, and span 0.25 eV, or 16% of r²SCAN+rVV10's value. RPBE, without dispersion, has the same sign as r²SCAN+rVV10.", "zero_point_term_to_add_eV": {"r²SCAN+rVV10": 0.03}}, {"quantity": "desorption energy of what leaves", "definition": "The energy of the products apart less that of the path's end. It includes the surface's relaxation afterwards, and no barrier to it was searched for.", "eV": {"r²SCAN+rVV10": 0.46, "HSE06-D3(BJ)": 0.47, "rev-vdW-DF2": 0.3, "RPBE": -0.39, "ωB97M-V": 0.45}, "agreement": "The slab's 4 methods with dispersion agree on the sign, and span 0.17 eV, or 37% of r²SCAN+rVV10's value. RPBE, without dispersion, has the opposite sign to r²SCAN+rVV10.", "zero_point_term_to_add_eV": {"r²SCAN+rVV10": -0.02}}], "rate_constants": {"about": "log₁₀ of rates in s⁻¹ over one saddle at one site, by harmonic transition-state theory. Each takes its method's energies, and r²SCAN+rVV10's quantum vibrations of the atoms that the zero-point terms cover, with those under 50 cm⁻¹ raised to that. The spread is that of the methods with dispersion. It isn't the whole error, since tunnelling, other paths, anharmonic motion and the other atoms' entropy are left out. None is given where a barrier is too low for the theory, or from a molecule that the method binds by under 3kT. They haven't been checked against measurements, and aren't rates of growth or etching.", "tables": [{"of": "From the gas over the saddle. It's for a free site and an ideal gas at 1 Torr, and holds while adsorbed molecules mostly desorb again. None is given where they would mostly fill the site.", "rates": [{"celsius": 150, "log10_per_second": {"r²SCAN+rVV10": -0.1, "HSE06-D3(BJ)": -0.4, "rev-vdW-DF2": -2.6, "RPBE": -14.7, "ωB97M-V": -0.6}, "spread_in_decades": 2.5}, {"celsius": 250, "log10_per_second": {"r²SCAN+rVV10": 0.1, "HSE06-D3(BJ)": -0.1, "rev-vdW-DF2": -1.9, "RPBE": -11.7, "ωB97M-V": -0.3}, "spread_in_decades": 2.0}, {"celsius": 350, "log10_per_second": {"r²SCAN+rVV10": 0.3, "HSE06-D3(BJ)": 0.1, "rev-vdW-DF2": -1.4, "RPBE": -9.6, "ωB97M-V": 0.0}, "spread_in_decades": 1.7}]}, {"of": "From the path's start over the saddle. The molecule can desorb instead, so this doesn't rank gases by how readily they react.", "rates": [{"celsius": 150, "log10_per_second": {"r²SCAN+rVV10": 5.1, "HSE06-D3(BJ)": 4.5, "rev-vdW-DF2": 4.5, "RPBE": null, "ωB97M-V": 4.6}, "spread_in_decades": 0.6}, {"celsius": 250, "log10_per_second": {"r²SCAN+rVV10": 6.3, "HSE06-D3(BJ)": 5.9, "rev-vdW-DF2": 5.9, "RPBE": null, "ωB97M-V": 6.0}, "spread_in_decades": 0.4}, {"celsius": 350, "log10_per_second": {"r²SCAN+rVV10": 7.2, "HSE06-D3(BJ)": 6.8, "rev-vdW-DF2": 6.8, "RPBE": null, "ωB97M-V": 6.9}, "spread_in_decades": 0.4}]}, {"of": "Backwards from the path's end over the saddle. The molecule can desorb instead, so this doesn't rank gases by how readily they react.", "rates": [{"celsius": 150, "log10_per_second": {"r²SCAN+rVV10": -6.7, "HSE06-D3(BJ)": -7.1, "rev-vdW-DF2": -6.3, "RPBE": null, "ωB97M-V": -6.7}, "spread_in_decades": 0.8}, {"celsius": 250, "log10_per_second": {"r²SCAN+rVV10": -3.1, "HSE06-D3(BJ)": -3.5, "rev-vdW-DF2": -2.9, "RPBE": null, "ωB97M-V": -3.2}, "spread_in_decades": 0.6}, {"celsius": 350, "log10_per_second": {"r²SCAN+rVV10": -0.8, "HSE06-D3(BJ)": -1.1, "rev-vdW-DF2": -0.5, "RPBE": null, "ωB97M-V": -0.8}, "spread_in_decades": 0.6}]}]}, "states": {"about": "All of these are r²SCAN+rVV10's, unless a key names another method. An atom's number is its place in the cell, and a bonded neighbour is any atom within about 1.3 times the sum of the covalent radii, which at a saddle can be a mere contact. Energies count from the surface before the step, with any arriving gas far away. An imaginary wavenumber is from DFT's curvature along a direction that the optimiser's model gave, so its size is a lower limit. A slab's gap and edges are those of the whole thin slab at its k-points, surface states and underside included, so they aren't the material's own. Where a molecule has no bound empty level, its LUMO is a state of its box. The dipole is the whole cell's, and is positive where its positive end is on top.", "in_order": [{"state": "the surface before the step", "is": "a minimum", "lengths_Å": {"F144–Zn131": 1.94}, "bonded_neighbours_Å": {"Zn131": "F139 1.92, F144 1.94, F122 2.08, F107 2.23, O117 2.01", "F144": "Zn131 1.94, Zn133 1.94"}, "bader_charges_e": {"Zn131": 1.46, "F144": -0.74}, "gap_eV": {"r²SCAN+rVV10": 1.79, "HSE06-D3(BJ)": 3.08}, "band_edges_from_the_vacuum_eV": {"r²SCAN+rVV10": {"highest_filled": -7.93, "lowest_empty": -6.14}, "HSE06-D3(BJ)": {"highest_filled": -8.88, "lowest_empty": -5.8}}, "dipole_e_Å": -0.04}, {"state": "the arriving gas", "is": "a molecule of SiCl₄", "lengths_Å": {"Si145–Cl147": 2.02}, "bonded_neighbours_Å": {"Si145": "Cl149 2.02, Cl146 2.02, Cl147 2.02, Cl148 2.02", "Cl147": "Si145 2.02"}, "bader_charges_e": {"Si145": 3.03, "Cl147": -0.76}, "homo_lumo_gap_eV": {"r²SCAN+rVV10": 7.08, "HSE06-D3(BJ)": 7.89}}, {"state": "the path's start", "is": "a minimum", "energy_eV": -0.54, "lengths_Å": {"Cl147–Zn131": 3.37, "Si145–F144": 3.47, "Si145–Cl147": 2.04, "F144–Zn131": 1.94}, "bonded_neighbours_Å": {"Zn131": "F139 1.92, F144 1.94, F122 2.09, F107 2.24, O117 2.02", "F144": "Zn131 1.94, Zn133 1.94", "Si145": "Cl146 2.02, Cl149 2.02, Cl148 2.03, Cl147 2.04", "Cl147": "Si145 2.04"}, "bader_charges_e": {"Zn131": 1.46, "F144": -0.75, "Si145": 3.03, "Cl147": -0.75, "sum over the atoms from the gas": 0.04}, "gap_eV": {"r²SCAN+rVV10": 1.78, "HSE06-D3(BJ)": 3.05}, "dipole_e_Å": 0.12}, {"state": "the saddle", "is": "a saddle", "energy_eV": 0.02, "lengths_Å": {"Cl147–Zn131": 2.35, "Si145–F144": 1.74, "Si145–Cl147": 2.4, "F144–Zn131": 2.35}, "angles_deg": {"Si145–Cl147–Zn131": 91, "F144–Zn131–Cl147": 68, "Cl147–Si145–F144": 76, "Zn131–F144–Si145": 111}, "imaginary_wavenumber_per_cm": 71, "bonded_neighbours_Å": {"Zn131": "F139 1.94, F122 2.12, F107 2.17, O117 2.04, Cl147 2.35", "F144": "Si145 1.74, Zn133 2.14", "Si145": "F144 1.74, Cl149 2.03, Cl148 2.06, Cl146 2.07, Cl147 2.40", "Cl147": "Zn131 2.35, Si145 2.40"}, "bader_charges_e": {"Zn131": 1.42, "F144": -0.87, "Si145": 3.04, "Cl147": -0.64}, "gap_eV": {"r²SCAN+rVV10": 1.62, "HSE06-D3(BJ)": 2.62}, "dipole_e_Å": -0.26}, {"state": "the path's end", "is": "a minimum", "energy_eV": -1.54, "lengths_Å": {"Cl147–Zn131": 2.3, "Si145–F144": 1.58, "Si145–Cl147": 3.99, "F144–Zn131": 4.9}, "bonded_neighbours_Å": {"Zn131": "F139 1.93, F122 2.08, F107 2.19, O117 2.01, Cl147 2.30", "F144": "Si145 1.58", "Si145": "F144 1.58, Cl148 2.01, Cl146 2.01, Cl149 2.03", "Cl147": "Zn133 2.28, Zn131 2.30"}, "bader_charges_e": {"Zn131": 1.39, "F144": -0.87, "Si145": 3.14, "Cl147": -0.58}, "gap_eV": {"r²SCAN+rVV10": 1.78, "HSE06-D3(BJ)": 3.06}, "dipole_e_Å": 0.15, "other_bonds_since_the_reactants": "Zn133–Cl147 formed, and Zn133–F144 parted"}, {"state": "the surface after the step", "is": "a minimum", "lengths_Å": {"Cl147–Zn131": 2.29}, "bonded_neighbours_Å": {"Zn131": "F139 1.94, F122 2.09, F107 2.19, O117 2.02, Cl147 2.29", "Cl147": "Zn133 2.28, Zn131 2.29"}, "bader_charges_e": {"Zn131": 1.39, "Cl147": -0.58}, "gap_eV": {"r²SCAN+rVV10": 1.79, "HSE06-D3(BJ)": 3.07}, "band_edges_from_the_vacuum_eV": {"r²SCAN+rVV10": {"highest_filled": -7.9, "lowest_empty": -6.11}, "HSE06-D3(BJ)": {"highest_filled": -8.85, "lowest_empty": -5.78}}, "dipole_e_Å": -0.02, "other_bonds_since_the_reactants": "Zn133–Cl147 formed"}, {"state": "the leaving gas", "is": "a molecule of SiCl₃F", "lengths_Å": {"Si145–F144": 1.57}, "bonded_neighbours_Å": {"F144": "Si145 1.57", "Si145": "F144 1.57, Cl149 2.01, Cl148 2.01, Cl146 2.01"}, "bader_charges_e": {"F144": -0.86, "Si145": 3.14}, "homo_lumo_gap_eV": {"r²SCAN+rVV10": 7.46, "HSE06-D3(BJ)": 8.18}}]}, "structures": {"about": "Positions in Å of the reacting groups and the atoms that hold them, with the vacuum along +z. The minima and saddles are r²SCAN+rVV10's. The slab is periodic in its plane, so two bonded atoms may be printed a cell apart.", "the path's start": "F107 -1.10 4.80 15.84; O117 0.61 7.13 16.30; F122 1.87 4.47 16.87; Zn131 0.20 5.56 17.50; Zn133 1.98 7.90 17.68; F139 -0.85 4.14 18.26; F144 1.11 6.61 18.85; Si145 -1.26 7.88 21.05; Cl146 -2.72 8.70 22.18; Cl147 -2.11 6.56 19.75; Cl148 -0.29 9.33 20.03; Cl149 0.05 6.88 22.21", "the saddle": "F107 -1.10 4.91 15.82; O117 0.65 7.18 16.32; F122 1.78 4.54 16.87; Zn131 0.07 5.62 17.50; Zn133 2.04 8.06 17.42; F139 -0.86 4.07 18.20; F144 1.69 6.56 18.91; Si145 1.08 6.74 20.53; Cl146 -0.07 7.63 22.00; Cl147 -0.87 7.01 19.15; Cl148 2.86 7.68 21.01; Cl149 1.07 4.75 20.94", "the path's end": "F107 -1.09 4.80 15.83; O117 0.62 7.12 16.26; F122 1.83 4.50 16.88; Zn131 0.15 5.58 17.47; Zn133 1.93 7.98 17.66; F139 -0.93 4.18 18.25; F144 4.51 6.15 19.63; Si145 4.00 5.31 20.86; Cl146 2.99 6.56 22.07; Cl147 0.71 6.91 19.26; Cl148 5.55 4.52 21.85; Cl149 2.75 3.88 20.14"}, "run_times": ["search for a molecule's low forms with the learned potential OrbMol-v2, 2 runs (5 atoms): 13 to 18 s each on 8 vCPUs (AMD EPYC).", "search for the step's paths with the learned potential PET-MAD and D3(BJ) (149 atoms): 8,833 s on 16 vCPUs (AMD EPYC).", "r²SCAN+rVV10 relaxation, with the learned potential PET-MAD choosing the steps, 11 runs (144 to 149 atoms): 44 to 178 s each on 16 vCPUs (AMD EPYC, Intel Xeon).", "r²SCAN+rVV10 single point, with a search for lower electronic states, 14 runs (144 to 149 atoms): 71 to 230 s each on 16 vCPUs (AMD EPYC, Intel Xeon).", "r²SCAN+rVV10 relaxation of a molecule in the DFT code, with the learned potential PET-MAD choosing the steps, 3 runs (5 atoms): 16 to 32 s each on 8 vCPUs (AMD EPYC).", "r²SCAN+rVV10 single point of a molecule in the DFT code, with a search for lower electronic states, 5 runs (5 atoms): 22 to 36 s each on 8 vCPUs (AMD EPYC).", "r²SCAN+rVV10 search for saddles and their ends in the DFT code, with the learned potential PET-MAD choosing the steps (149 atoms): 1,660 s on 16 vCPUs (AMD EPYC).", "rev-vdW-DF2 single point of a molecule in the DFT code, with a search for lower electronic states, 4 runs (5 atoms): 15 to 26 s each on 8 vCPUs (AMD EPYC).", "RPBE single point of a molecule in the DFT code, with a search for lower electronic states, 4 runs (5 atoms): 8 to 12 s each on 8 vCPUs (AMD EPYC).", "HSE06-D3(BJ) single point of a molecule in the DFT code, with a search for lower electronic states, 4 runs (5 atoms): 16 to 28 s each on 8 vCPUs (AMD EPYC).", "ωB97M-V single point of a molecule in the DFT code, with a search for lower electronic states, 4 runs (5 atoms): 55 to 99 s each on 8 vCPUs (AMD EPYC).", "rev-vdW-DF2 single point, with a search for lower electronic states, 3 runs (144 atoms): 48 to 76 s each on 16 vCPUs (AMD EPYC).", "RPBE single point, with a search for lower electronic states, 3 runs (144 atoms): 33 to 54 s each on 16 vCPUs (AMD EPYC).", "HSE06-D3(BJ) single point, with a search for lower electronic states, 2 runs (144 atoms): 15 to 17 s each on one H100.", "ωB97M-V single point, with a search for lower electronic states (144 atoms): 29 s on one H100.", "rev-vdW-DF2 single points on 4 structures in the DFT code, with a search for lower electronic states (149 atoms): 306 s on 16 vCPUs (AMD EPYC).", "RPBE single points on 4 structures in the DFT code, with a search for lower electronic states (149 atoms): 255 s on 16 vCPUs (AMD EPYC).", "HSE06-D3(BJ) single points on 4 structures in the DFT code, with a search for lower electronic states (149 atoms): 57 s on one H200.", "ωB97M-V single points on 4 structures in the DFT code, with a search for lower electronic states (149 atoms): 111 s on one H200.", "r²SCAN+rVV10 force constants by finite differences in the DFT code, 5 runs (144 to 149 atoms): 546 to 1,494 s each on 16 vCPUs (AMD EPYC).", "r²SCAN+rVV10 force constants by finite differences in the DFT code, 2 runs (5 atoms): 74 to 141 s each on 8 vCPUs (AMD EPYC).", "search for bound states with the learned potential PET-MAD and D3(BJ) (149 atoms): 380 s on 16 vCPUs (AMD EPYC).", "HSE06-D3(BJ) single point, with a search for lower electronic states (144 atoms): 15 s on one H200.", "ωB97M-V single point, with a search for lower electronic states, 2 runs (144 atoms): 29 to 31 s each on one H200.", "search for low forms with the learned potential PET-MAD and D3(BJ) (144 atoms): 975 s on 16 vCPUs (AMD EPYC).", "r²SCAN+rVV10 relaxation of a molecule in the DFT code, with the learned potential OrbMol-v2 choosing the steps, 2 runs (5 atoms): 16 to 17 s each on 16 vCPUs (AMD EPYC)."]}